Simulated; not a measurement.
{"formula": "GdPt2In", "space_group": "P6_3/mmc", "property": "relaxed structure and formation energy", "method": {"name": "r²SCAN", "program": "our DFT code", "known_error": "On alloys and other crystals with few anions or none in our tests, it missed measured formation enthalpies by 0.05 eV per atom and volumes by 1.5% on average. Its competing phases and elements may have used one too. Put on one zero, their energies agreed within 0.13 meV per atom in nine of ten, but about one magnetic run in fifty ended in another state."}, "notes": ["A learned potential took the relaxation's first steps, and DFT finished it. No distortion of lower symmetry was looked for, except any that an order of spins or orbitals brings, so the crystal may be unstable against one.", "The values with spin–orbit coupling rest on a further run, with no atom moved and the spins started along c. All the others leave it out. In our tests on six compounds, our DFT code and VASP differed by 0.01 eV per atom on average in the coupling's effect on the formation energy.", "The hull is built from a list of measured and predicted phases of these elements, in the same method. Most of those were relaxed by a learned potential and then loosely by DFT, which in a few left the potential's cell as it was.", "In our tests the cohesive energies of 22 transition metals missed by 0.4 eV per atom on average, and a compound carries its elements' errors in proportion.", "The states at the Fermi level are averaged over about 0.1 eV.", "The formation energy is relative to ferromagnetic hcp Gd, fcc Pt and tetragonal In.", "r²SCAN can choose the wrong magnetic order in a metal."], "caution": "Some of these results are doubtful; see the notes after them.", "structure": {"cell": {"a": 4.564, "c": 9.092}, "sites": [["Gd", "2c", "1/3", "2/3", 0.25], ["Pt", "4f", "1/3", "2/3", 0.5899], ["In", "2a", 0, 0, 0]], "relaxed_in": "r²SCAN", "before_relaxation": {"source": "a calculated one from the Materials Project", "space_group": "P6_3/mmc", "cell": {"a": 4.571, "c": 9.081}, "sites": [["Gd", "2c", "1/3", "2/3", 0.25], ["Pt", "4f", "1/3", "2/3", 0.59], ["In", "2a", 0, 0, 0]]}}, "values": {"formation_energy_eV_per_atom": -1.03, "energy_above_hull_meV_per_atom": 0, "cohesive_energy_eV_per_atom": 5.48, "band_gap_eV": 0.0, "states_at_fermi_level_per_eV_per_atom": 0.48, "unenhanced_sommerfeld_coefficient_mJ_per_K2_per_mol_of_atoms": 1.12, "density_g_per_cm3": 13.41, "volume_Å3_per_atom": 20.5, "magnetic_order": "ferromagnetic", "kind_of_order_is_decided_in_this_method": false, "net_moment_μB_per_formula_unit": 7.22, "formation_energy_with_spin_orbit_eV_per_atom": -0.997, "band_gap_with_spin_orbit_eV": 0.0, "states_at_fermi_level_with_spin_orbit_per_eV_per_atom": 0.49, "dimensions_of_bonding": 3, "is_polar": false, "nearest_neighbours_Å": {"Pt–In": 2.76, "Gd–Pt": 3.01}, "neighbours": {"Gd": "8 Pt (6 at 3.01 and 2 at 3.09 Å) and 6 In at 3.48 Å", "Pt": "3 In at 2.76 Å, 4 Pt (1 at 2.91 and 3 at 3.10 Å) and 4 Gd (3 at 3.01 and 1 at 3.09 Å)", "In": "6 Pt at 2.76 Å and 6 Gd at 3.48 Å"}, "lowest_mixture_of_other_formulas": [{"formula": "GdPt2", "space_group": "Cmcm", "share_of_atoms": 0.375, "formation_energy_eV_per_atom": -1.161, "structure_is_from": "our own calculations"}, {"formula": "GdPt4In4", "space_group": "P6_3/mmc", "share_of_atoms": 0.375, "formation_energy_eV_per_atom": -0.8, "structure_is_by_analogy": true}, {"formula": "GdPtIn", "space_group": "P-62m", "share_of_atoms": 0.25, "formation_energy_eV_per_atom": -1.084, "structure_is_from": "the Materials Project"}], "energy_above_that_mixture_meV_per_atom": -24}, "measured": ["The measured magnetic order is ferromagnetic, by magnetic susceptibility, on an annealed arc-melted sample, at low temperature (Heying et al., Zeitschrift für Naturforschung B, 2009).", "The measured Curie temperature is 27.7 K, by magnetic susceptibility, on an annealed arc-melted sample (Heying et al., Zeitschrift für Naturforschung B, 2009).", "The measured effective moment of the f ion is 8.06 μB, from the magnetic susceptibility (Heying et al., Zeitschrift für Naturforschung B, 2009).", "A real order can be non-collinear, or repeat over a longer distance than any of the few arrangements that are calculated."], "notes_on_the_results": {"notes": ["Learned potentials relaxed some other structures of this formula and put them higher, and DFT didn't calculate them. The nearest is in space group Fm-3m, and is estimated to lie about 80 meV per atom higher.", "The relaxed crystal is itself among the listed phases, one from the Materials Project, and the Materials Project or the COD lists a sample in its space group.", "The magnetic order is undecided, since the lowest states are too close to rank with confidence."]}, "run_times": {"relaxation_and_ground_state": ["Our DFT code, r²SCAN single point, 8 runs (spin-polarised): from 6 s (8 atoms, 75 k-points) to 43 s (16 atoms, 363 k-points) on 4 vCPUs, summing to 3.0 min.", "Our DFT code, r²SCAN single point, 4 runs (16 atoms, spin-polarised, light settings): from 15 s to 38 s (both of those: 250 k-points) on 16 vCPUs, summing to 90 s.", "Our DFT code, r²SCAN relaxation, 2 runs (8 atoms, spin-polarised, 4 steps): 15 s (256 k-points) and 58 s (726 k-points) on 4 vCPUs (Intel Xeon).", "Our DFT code, r²SCAN single point with band energies (8 atoms, 726 k-points, bands at 147 k-points, spin-polarised): 97 s on 4 vCPUs (AMD EPYC 7R43).", "Our DFT code, r²SCAN single point with density of states (8 atoms, 196 k-points, 1,568-point k-mesh for the density of states, spin-polarised): 46 s on 4 vCPUs (Intel Xeon Platinum 8488C).", "Our DFT code, r²SCAN+SOC single point with density of states (8 atoms, 196 k-points, 1,568-point k-mesh for the density of states): 1.7 min on 16 vCPUs (AMD EPYC).", "Together these used 78 vCPU-minutes."]}}